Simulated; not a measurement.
{"formula": "MgIr2In2", "space_group": "Immm", "property": "Bader charges", "method": {"name": "r²SCAN, with Bader's analysis of the density", "program": "our DFT code", "known_error": "In our tests on over 100 crystals, our DFT code's and VASP's mean charges of an element differed by 0.01 e in the median, and by about 0.3 e at most, in perchlorates, where our DFT code's match a calculation with all the electrons."}, "notes": ["A Bader charge is not an oxidation state: in a salt it's usually smaller, and in an alloy it also counts how the atoms share the space.", "Our own script averages the atoms' charges, and gives any maximum of the density on a bond between two like atoms of a non-metal or metalloid to those atoms.", "Electrons between the atoms, as in an electride, count as an atom's unless the density has a maximum there.", "The values leave out spin–orbit coupling."], "structure": {"cell": {"a": 4.196, "b": 5.787, "c": 7.469}, "sites": [["Mg", "2a", 0, 0, 0], ["Ir", "4h", 0, 0.224, 0.5], ["In", "4j", 0.5, 0, 0.2987]], "relaxed_in": "r²SCAN", "starting_structure": "a calculated one from the Alexandria database"}, "values": {"mean_charges_e": {"Mg": 1.6, "Ir": -1.43, "In": 0.63}, "mean_basin_volumes_Å3": {"Mg": 5.7, "Ir": 24.7, "In": 17.7}}, "ground_state": {"method": "r²SCAN", "program": "our DFT code", "energy_above_hull_meV_per_atom": 27, "magnetic_order": "none"}, "run_times": {"this_property": ["Our DFT code, r²SCAN single point with Bader charges (5 atoms, 1,152 k-points): 26 s on 4 vCPUs (AMD EPYC)."]}}